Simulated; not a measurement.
{"formula": "K2Sc2As2O", "space_group": "I4/mmm", "property": "elastic stiffness", "method": {"name": "r²SCAN, from the stresses under strains of about 1% with the atoms relaxed, at 0 K", "program": "dft", "known_error": "In our tests of r²SCAN on semiconductors and insulators without moments, the bulk modulus was typically 6% from the measured one (167 crystals), and the shear modulus 4%, mostly too high (57). The strained cells have tetrahedra with Blöchl's correction."}, "notes": ["The constants are the independent ones, in Voigt's notation, with x along a and y in the plane of a and b.", "The first three moduli are a polycrystal's, as Hill's means of Reuss's and Voigt's bounds, and they give the sound speeds and the Debye temperature. The hydrostatic bulk modulus is a single crystal's, in the limit of zero pressure. The minimum conductivity is Cahill's estimate of what vibrations alone would carry in the same solid fully disordered, at high temperature, and isn't the crystal's.", "An elastically stable crystal can still have unstable vibrations."], "caution": "Some of these results are doubtful; see the notes after them.", "structure": {"cell": {"a": 4.36, "c": 16.939}, "sites": [["K", "4e", 0, 0, 0.1795], ["Sc", "4c", 0, 0.5, 0], ["As", "4e", 0, 0, 0.3935], ["O", "2a", 0, 0, 0]], "relaxed_in": "r²SCAN", "starting_structure": "a calculated one from the Alexandria database"}, "values": {"bulk_modulus_GPa": 43.6, "shear_modulus_GPa": 30.0, "young_modulus_GPa": 73.2, "poisson_ratio": 0.22, "elastically_stable": true, "elastic_constants_GPa": {"C11": 125, "C12": 52.6, "C13": 12.5, "C33": 48.2, "C44": 15.7, "C66": 73.8}, "density_g_per_cm3": 3.44, "hydrostatic_bulk_modulus_GPa": 36.9, "bulk_modulus_bounds_GPa": [36.9, 50.3], "shear_modulus_bounds_GPa": [24.3, 35.7], "universal_anisotropy_index": 2.7, "bulk_over_shear_modulus": 1.45, "young_moduli_along_x_y_z_GPa": [101, 101, 46.4], "linear_compressibilities_along_x_y_z_per_TPa": [4.34, 4.34, 18.5], "longitudinal_sound_speed_km_per_s": 4.93, "transverse_sound_speed_km_per_s": 2.95, "mean_sound_speed_km_per_s": 3.27, "debye_temperature_K": 342, "minimum_lattice_thermal_conductivity_W_per_m_K": 0.75}, "ground_state": {"method": "r²SCAN", "program": "dft", "energy_above_hull_meV_per_atom": 3, "magnetic_order": "none"}, "notes_on_the_results": {"notes": ["The crystal is so anisotropic that its polycrystal's moduli are only a rough guide.", "The remaining notes are on the crystal's structure and ground state.", "In r²SCAN, a gap as narrow as this crystal's is often half the real one, or less."]}, "run_times": {"this_property": ["r²SCAN relaxation in a fixed cell for the elastic constants, 4 runs (7 atoms, 16×16×16 k-mesh): from 42 s to 77 s (both of those: 4 steps) on 16 vCPUs (Intel Xeon), summing to 4.1 min."]}}